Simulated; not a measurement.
{"formula": "VGaO3", "space_group": "C2/c", "property": "random alloy", "of": {"alloy": "(V1-xGax)2O3", "x": 0.5}, "method": {"name": "r²SCAN+U (U = 1 eV on V) on a special quasirandom cell of 60 atoms, at 0 K and without the entropy of mixing; the gap is HSE06's without spin–orbit coupling, from that cell's highest filled level to its lowest empty one", "program": "The DFT code, and icet 4.0 for the arrangement", "known_error": "In our tests on seven magnetic oxides of Ti or V, HSE06's gap was 0.9 to 2.2 eV wider than the measured one."}, "notes": ["The gap is that of one small arrangement, whose outermost levels may lie on a few atoms, so it can differ in a larger cell.", "r²SCAN+U can choose the wrong magnetic order for an end member, or give one to a crystal that really has none.", "The distances are means over each shared site's 6 nearest atoms.", "The formation energy is relative to α-Ga, V's fitted energy and O₂'s fitted energy."], "values": {"band_gap_eV": 2.58, "mixing_energy_meV_per_atom": 20.1, "interaction_parameter_eV_per_shared_site": 0.201, "formation_energy_eV_per_atom": -2.317, "net_spin_moment_μB_per_atom": 0.0, "mean_sizes_of_spin_moments_in_atomic_spheres_μB": {"V": 1.49}, "density_g_per_cm3": 5.64, "volume_Å3_per_atom": 9.94, "volume_above_vegards_law_percent": 0.5, "mean_nearest_neighbour_distances_Å": {"V–O": 2.03, "Ga–O": 2.01}}, "structure": {"cell": {"a": 8.656, "b": 5.056, "c": 5.41, "beta": 122.9}, "sites": [[{"V": 0.5, "Ga": 0.5}, "8f", 0.1022, 0.2496, 0.0599], ["O", "4e", 0, 0.0594, 0.25], ["O", "8f", 0.1519, 0.4008, 0.7516]], "relaxed_in": "r²SCAN+U", "starting_structure": "one between the relaxed V2O3 and Ga2O3, both begun in the structure of V2O3, which is a measured one from the Crystallography Open Database"}, "ground_state": {"method": "r²SCAN+U", "program": "dft", "energy_above_hull_meV_per_atom": 39}, "notes_on_the_results": {"notes": ["Among measured and predicted phases the hull is of GaVO3 (C2/c), and lies 19 meV per atom below the end members in this structure, from which the mixing energy is taken.", "The cell's spins were started in the antiferromagnetic order that was found for V2O3, with its ions' orbitals filled as in the end members. No other start was tried, so a lower state may exist, and a real alloy's spins may be disordered. The mixing energy is taken from each end member's own lowest state, which for Ga2O3 has no moments.", "The search for the arrangement kept half of the Ga atoms on the sites of each direction of spin, as a random alloy has them on average. The cell is partly ordered, since its pairs' correlations miss a random alloy's by up to 0.33, so its mixing energy may differ from a random alloy's.", "The structure is the supercell's average, in V2O3's symmetry, and the atoms lie up to 0.09 Å from its sites. A learned potential took the relaxation's first steps, and DFT finished it.", "The crystal lies 39 meV per atom above another structure of this formula, one from our own calculations in space group C2/c. That structure has a formation energy of −2.356 eV per atom and 10.8 Å³ per atom, and is listed with 20 atoms in its primitive cell. On its own mesh of k-points, that structure's gap is 1.6 eV in r²SCAN+U (a full calculation may find another magnetic order, and a gap that differs by about 1 eV)."]}, "run_times": {"this_property": ["r²SCAN+U single point, 13 runs: from 5 s (10 atoms, 320 k-points, light settings) to 16 s (10 atoms, 108 k-points, spin-polarised) on 4 vCPUs, summing to 2.4 min.", "r²SCAN+U single point, 13 runs (spin-polarised): from 6 s (20 atoms, 200 k-points, light settings) to 21 min (60 atoms, 72 k-points) on 16 vCPUs, summing to 24 min.", "r²SCAN+U search for the lowest filling of the orbitals, 3 runs (spin-polarised, light settings): from 11 s (20 atoms, 18 k-points) to 63 s (10 atoms, 3×3×3 k-mesh) on 4 vCPUs, summing to 97 s.", "r²SCAN+U relaxation (10 atoms, 432 k-points, spin-polarised, 5 steps): 16 s on 4 vCPUs (Intel Xeon 6975P-C).", "r²SCAN+U relaxation, 5 runs (spin-polarised): from 18 s (20 atoms, 90 k-points, 10 steps) to 17 min (60 atoms, 36 k-points, 7 steps) on 16 vCPUs, summing to 18 min.", "r²SCAN+U single point with band energies, 7 runs (spin-polarised): from 7 s (20 atoms, 200 k-points, bands at 8 k-points) to 11 min (60 atoms, 72 k-points, bands at 94 k-points) on 16 vCPUs, summing to 20 min.", "The learned potential PET-MAD, first guess at the structure, which DFT may not use (20 atoms): 14 s on 4 vCPUs (AMD EPYC).", "r²SCAN single point, 3 runs: from 13 s (10 atoms, 384 k-points) to 19 s (20 atoms, 60 k-points, spin-polarised) on 4 vCPUs (AMD EPYC), summing to 49 s.", "r²SCAN single point (20 atoms, 200 k-points): 9 s on 16 vCPUs (AMD EPYC).", "r²SCAN relaxation, 2 runs (20 atoms): 7 s (36 k-points, 2 steps) and 8 s (60 k-points, 5 steps) on 16 vCPUs (AMD EPYC).", "r²SCAN relaxation (20 atoms, 48 k-points, 8 steps): 21 s on 4 vCPUs (AMD EPYC).", "r²SCAN single point with band energies (10 atoms, 384 k-points, bands at 199 k-points): 10 s on 16 vCPUs (AMD EPYC).", "r²SCAN single point with band energies, 2 runs (10 atoms, 384 k-points): 14 s (bands at 32 k-points) and 14 s (bands at 27 k-points) on 4 vCPUs (AMD EPYC).", "The learned potential PET-OMat, relaxations of the shaken end members, with the choice of their supercell (60 atoms): 35 s on 4 vCPUs (AMD EPYC).", "icet and the learned potential PET-OMat, search for a special quasirandom structure, and its relaxation to start DFT from, 2 runs (60 atoms): 30 s to 1.8 min each on 4 vCPUs (AMD EPYC).", "HSE06 single point with band energies (60 atoms, 12 k-points, bands at 3 k-points, spin-polarised): 9.1 min on 32 vCPUs (Intel Xeon).", "Together these used 22 vCPU-hours.", "Its runs, timed or not, include those on its pure end members."]}}